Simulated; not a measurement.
{"formula": "La3Cu9In2", "space_group": "Immm", "property": "relaxed structure and formation energy", "method": {"name": "r²SCAN", "program": "dft", "known_error": "On alloys and other crystals with few anions or none in our tests, it missed measured formation enthalpies by 0.05 eV per atom and volumes by 1.5% on average. Its competing phases and elements may have used any of our builds. Put on one zero, their energies agreed within 0.13 meV per atom in nine of ten, but about one magnetic run in fifty ended in another state."}, "notes": ["The hull is built from a list of measured and predicted phases of these elements, in the same method. Most of those were relaxed by a learned potential and then loosely by DFT, which in a few left the potential's cell as it was.", "In our tests the cohesive energies of 22 transition metals missed by 0.4 eV per atom on average, and a compound carries its elements' errors in proportion.", "The states at the Fermi level are averaged over about 0.1 eV.", "A label such as La1 counts that element's sites, in the structure's order.", "The formation energy is relative to double hcp La, fcc Cu and tetragonal In.", "Our list of phases has no other structure of this formula, so none was compared."], "values": {"formation_energy_eV_per_atom": -0.195, "energy_above_hull_meV_per_atom": 71, "cohesive_energy_eV_per_atom": 3.88, "band_gap_eV": 0.0, "states_at_fermi_level_per_eV_per_atom": 0.55, "unenhanced_sommerfeld_coefficient_mJ_per_K2_per_mol_of_atoms": 1.3, "density_g_per_cm3": 7.88, "volume_Å3_per_atom": 18.34, "magnetic_order": "none", "dimensions_of_bonding": 3, "is_polar": false, "nearest_neighbours_Å": {"Cu–Cu": 2.54, "Cu–In": 2.67, "La–Cu": 3.0}, "neighbours": {"La1": "12 Cu (4 at 3.11 and 8 at 3.39 Å), 4 In at 3.49 Å and 2 La at 3.86 Å", "La2": "14 Cu at 3.00 to 3.61 Å, 2 In at 3.32 Å and 1 La at 3.86 Å", "Cu1": "4 Cu at 2.59 Å and 4 In at 2.73 Å", "Cu2": "4 Cu (2 at 2.54, 1 at 2.59 and 1 at 2.73 Å), 2 In at 2.84 Å and 4 La (2 at 3.05, 1 at 3.11 and 1 at 3.25 Å)", "Cu3": "4 Cu (2 at 2.54, 1 at 2.57 and 1 at 2.73 Å), 1 In at 2.67 Å and 5 La (2 at 3.00, 1 at 3.15 and 2 at 3.39 Å)", "In": "8 Cu (2 at 2.67, 2 at 2.73 and 4 at 2.84 Å), 1 In at 3.29 Å and 4 La (2 at 3.32 and 2 at 3.49 Å)"}, "lowest_mixture_of_other_formulas": [{"formula": "LaCu5", "space_group": "P6/mmm", "share_of_atoms": 0.429, "formation_energy_eV_per_atom": -0.137, "structure_is_from": "the Materials Project"}, {"formula": "LaCu5In", "space_group": "Pnnm", "share_of_atoms": 0.4, "formation_energy_eV_per_atom": -0.233, "structure_is_from": "the Materials Project"}, {"formula": "LaIn", "space_group": "I4/mmm", "share_of_atoms": 0.171, "formation_energy_eV_per_atom": -0.66, "structure_is_from": "our own calculations"}], "energy_above_that_mixture_meV_per_atom": 71}, "structure": {"cell": {"a": 4.356, "b": 8.742, "c": 13.487}, "sites": [["La", "2a", 0, 0, 0], ["La", "4i", 0, 0, 0.2866], ["Cu", "2d", 0.5, 0, 0.5], ["Cu", "8l", 0, 0.2885, 0.1348], ["Cu", "8l", 0, 0.3528, 0.3331], ["In", "4h", 0, 0.1882, 0.5]], "relaxed_in": "r²SCAN", "before_relaxation": {"source": "a guess, made by putting other elements into a known structure and scaling its cell", "space_group": "Immm", "cell": {"a": 4.318, "b": 8.907, "c": 13.559}, "sites": [["La", "2a", 0, 0, 0], ["La", "4i", 0, 0, 0.2866], ["Cu", "2d", 0.5, 0, 0.5], ["Cu", "8l", 0, 0.2894, 0.1247], ["Cu", "8l", 0, 0.3523, 0.3442], ["In", "4h", 0, 0.1757, 0.5]]}}, "notes_on_the_results": {"notes": ["DFT reaches this structure both by itself and after a learned potential has taken the relaxation's first steps. No distortion of lower symmetry was looked for, except any that an order of spins or orbitals brings, so the crystal may be unstable against one.", "No lower state came from starting with parallel or opposed spins."]}, "run_times": {"relaxation_and_ground_state": ["The learned potential PET-MAD, first guess at the structure, which DFT may not use (14 atoms): 18 s on 4 vCPUs (AMD EPYC).", "r²SCAN single point, 5 runs (14 atoms): from 24 s (135 k-points, light settings) to 52 s (192 k-points, light settings) on 4 vCPUs (Intel Xeon), summing to 2.8 min.", "r²SCAN single point, 9 runs: from 8 s (14 atoms, 135 k-points, spin-polarised, light settings) to 1.8 min (28 atoms, 96 k-points, spin-polarised, light settings) on 16 vCPUs (Intel Xeon), summing to 5.2 min.", "r²SCAN relaxation, 2 runs (14 atoms, 5 steps): 8 s (144 k-points) and 11 s (81 k-points) on 16 vCPUs.", "r²SCAN single point with band energies (14 atoms, 189 k-points, bands at 161 k-points): 37 s on 16 vCPUs (Intel Xeon).", "Together these used 1.9 vCPU-hours."]}}